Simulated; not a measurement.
{"material": "amorphous B₃₇Si₃₂Y₃₁ oxide", "nominal_atomic_percent": {"B": 13.91, "O": 62.41, "Si": 12.03, "Y": 11.65}, "how_its_cells_were_made": "The learned potential PET-MAD-S 1.6 cooled 6 melts of about 102 atoms (starting temperature 3600 to 4400 K) at 100 to 120 K/ps, with its pressure corrected to DFT's, to 45% of their starting temperature, and then to 300 K in a few ps. VASP, in r²SCAN+rVV10 without spin, then relaxed each glass's atoms and volume at 0 K. Springs kept the hot anions from pairing. So fast a quench leaves more disorder than a real glass has, and the composition may really crystallise or unmix.", "cell": "Number 5 of 6. One cell's values scatter about the glass's.", "atoms_in_the_cell": {"B": 15, "O": 65, "Si": 13, "Y": 11}, "structure": {"method": "A learned potential's quench, last relaxed in r²SCAN+rVV10 by our DFT code.", "cubic_cell_side_angstrom": 11.03, "positions_angstrom": {"B": [[1.42, 7.8, 9.83], [6.55, 4.16, 10.16], [1.33, 2.7, 9.41], [0.66, 4.9, 5.47], [4.53, 8.68, 6.23], [2.81, 4.25, 1.77], [7.89, 0.25, 0.74], [7.06, 8.95, 6.3], [7.83, 7.28, 1.59], [5.92, 2.4, 4.7], [9.86, 3.67, 3.99], [9.26, 8.69, 7.47], [5.39, 4.8, 5.38], [2.03, 4.08, 7.48], [9.65, 6.46, 6.45]], "O": [[10.16, 7.72, 7.14], [7.91, 8.47, 7.34], [6.4, 3.15, 11.03], [0.44, 8.7, 9.55], [2.55, 2.11, 9.55], [9.74, 10.46, 3.24], [3.51, 9.47, 9.18], [10.23, 5.55, 9.85], [0.13, 9.19, 1.34], [7.75, 4.9, 9.92], [6.11, 9.78, 9.5], [5.44, 5.18, 6.67], [1.39, 9.48, 7.14], [4.33, 10.07, 6.24], [8.84, 4.63, 3.85], [10.85, 0.8, 1.11], [6.96, 2.57, 3.91], [5.54, 5.63, 4.35], [3.44, 0.2, 3.98], [10.47, 6.36, 2.76], [5.05, 9.57, 2.77], [1.84, 4.46, 6.2], [2.57, 9.9, 1.83], [5.14, 3.4, 5.26], [5.85, 8.25, 6.48], [11.0, 3.9, 4.72], [1.03, 3.4, 8.19], [3.35, 4.6, 0.45], [8.94, 10.35, 0.63], [7.26, 0.47, 7.92], [6.89, 8.22, 1.28], [4.57, 8.71, 0.37], [7.99, 7.01, 2.92], [4.73, 6.99, 2.3], [9.27, 2.12, 8.46], [4.4, 0.76, 1.48], [2.45, 2.84, 1.66], [3.17, 4.38, 8.13], [1.46, 4.94, 2.08], [1.95, 7.75, 0.08], [5.14, 7.34, 9.28], [3.54, 1.42, 6.52], [8.75, 1.47, 5.94], [8.62, 5.81, 7.2], [1.79, 7.57, 2.66], [5.06, 1.22, 9.21], [7.12, 3.05, 7.43], [7.57, 0.9, 1.85], [5.66, 1.08, 5.08], [9.32, 6.88, 5.14], [9.75, 9.85, 8.02], [7.5, 0.68, 10.49], [9.36, 4.12, 0.89], [1.89, 6.94, 8.87], [8.57, 6.72, 0.59], [3.75, 4.57, 2.81], [0.72, 0.18, 8.91], [6.3, 4.91, 1.94], [9.74, 2.6, 3.18], [3.55, 7.8, 6.14], [5.51, 4.56, 9.33], [1.19, 6.03, 4.65], [7.39, 9.77, 5.35], [0.3, 2.66, 10.28], [10.86, 5.55, 6.55]], "Si": [[8.1, 1.77, 7.34], [3.86, 10.68, 2.48], [9.06, 5.36, 10.92], [5.09, 5.48, 2.78], [4.18, 0.43, 5.4], [6.42, 0.31, 9.29], [5.35, 8.36, 1.74], [4.82, 8.84, 9.82], [0.35, 9.75, 8.31], [1.64, 8.64, 1.46], [9.16, 6.24, 3.7], [10.22, 10.46, 1.75], [1.03, 6.19, 3.02]], "Y": [[7.64, 3.25, 2.0], [0.3, 2.92, 1.54], [1.58, 7.33, 6.64], [9.82, 4.27, 8.22], [2.9, 0.21, 8.26], [4.13, 2.4, 0.2], [3.59, 5.81, 9.8], [6.66, 6.4, 7.92], [8.1, 0.44, 4.19], [4.97, 3.09, 7.58], [10.0, 0.82, 10.02]]}}, "density": {"method": "The volume that VASP's r²SCAN+rVV10 gave after the learned potential's quench.", "known_error": "It was 4% from the measured density (root mean square) in 45 oxide glasses and dense films.", "g_per_cm3": 3.15}, "thermal_conductivity": {"method": "Calculated by the harmonic theory of Allen and Feldman, in r²SCAN+rVV10 without spin, by our plane-wave PAW DFT code. That relaxed the cell's atoms again at its volume, to 0.003 eV/Å, and found its force constants by perturbation theory, at 500 eV and Γ. They were interpolated to 4×4×4 wavevectors, with the long-ranged forces of the Born charges. A mode's diffusivity sums its couplings to the others by the heat flux, and we gave that sum's delta function a Gaussian's standard deviation of 1.4 meV, which is four spacings of the lower half of the modes. The modes have Bose–Einstein statistics, and the structure is frozen at every temperature. Anharmonicity, the long free paths of sound waves, any electrons' heat and a film's interfaces are left out.", "known_error": "It usually reads low, and it failed its check on films. For about 55 bulk oxide glasses at room temperature, it gave a median 0.8 of the measured value, and 0.65 to 1.1 for eight in ten. About a quarter of those were measured as diffusivities, which we multiplied by our own heat capacities. For 19 oxide and nitride films the median was 0.8 too, but that range was 0.5 to 1.6, and it predicted the changes between one laboratory's films no better than assuming none. In–Zn and In–Ga–Zn oxides read 0.45 to 0.75, and no oxide of Hf or Zr could be checked. Other temperatures are nearly unchecked, and the cold values can be much lower still, as Si₃N₄'s was at 100 K.", "at_300_k_w_per_m_k": 0.663, "along_x_y_and_z_at_300_k_w_per_m_k": [0.671, 0.669, 0.649], "by_temperature_w_per_m_k": {"100 K": 0.382, "150 K": 0.496, "200 K": 0.57, "250 K": 0.623, "300 K": 0.663, "400 K": 0.719, "500 K": 0.756, "600 K": 0.781}}, "dielectric_response": {"method": "Perturbation theory in r²SCAN+rVV10 by our DFT code, on a shifted 2×2×2 mesh, with the ions' part from the harmonic modes at Γ. One soft mode can dominate that part in a cell.", "known_error": "These weren't themselves checked against measurements. In 356 oxide cells both constants were a median 2% above those of a method in VASP, whose static constant erred by about 25% against measured oxides. That one was 1.6 to 1.8 times too high for five of nine films with much La or Zr, and only 0.4 to 0.6 of the four highest measured constants, those of Nb₂O₅, SrTa₂O₆, LaLuO₃ and a bismuth borate.", "electronic_dielectric_constant": 2.69, "static_dielectric_constant": 7.17, "mean_born_charges_e": {"B": 2.3, "O": -1.79, "Si": 3.28, "Y": 3.58}}, "run_times": ["r²SCAN+rVV10 relaxation, perturbation theory with a field and Allen–Feldman sums in our DFT code (104 atoms): 544 s on 16 vCPUs (AMD EPYC)."]}